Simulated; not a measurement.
{"formula": "CuMg3O4", "space_group": "Cmmm", "property": "magnetic ordering temperature, exchange couplings and magnons", "method": {"name": "r²SCAN+U (U = 3 eV on Cu) fit to collinear orders' energies, with a classical Monte Carlo", "program": "The DFT code and UppASD 6.0.2", "known_error": "Our tests had too few crystals with such spins to give its error."}, "notes": ["These values belong to the calculated collinear order, which may well not be the real one, and another order would have others.", "The couplings are from the energies of collinear orders, with the relaxed crystal held. 18 runs were made, in cells of up to 32 atoms. The k-meshes have 30 to 70 points.", "Without a U, this fit gave KCuF₃ five times its measured temperature, so with spins on Cu its temperatures may be far too high.", "The Curie–Weiss temperature is much rougher than an ordering temperature, and can have the wrong sign where couplings compete.", "A coupling's neighbours are the number of such pairs that an atom of its first site has, on average.", "With the same couplings, quantum spins S would have mean-field and Curie–Weiss temperatures (S + 1)/S times as large as these classical ones.", "With a U the couplings and magnons may still be too strong. Classical spins order too low, which can hide that in the temperature.", "The remaining notes are on the crystal's structure and ground state.", "In our tests on ten oxides and oxychlorides of divalent Cu, the gap in r²SCAN with a U missed measured ones by 0.4 eV on average, and was from 1.0 too narrow to 0.4 too wide.", "r²SCAN+U can choose the wrong magnetic order, or give one to a crystal that really has none."], "caution": "Some of these results are doubtful; see the notes after them.", "structure": {"cell": {"a": 6.064, "b": 8.175, "c": 3.021}, "sites": [["Cu", "2a", 0, 0, 0], ["Mg", "2b", 0.5, 0, 0], ["Mg", "4f", 0.25, 0.25, 0.5], ["O", "4h", 0.2665, 0, 0.5], ["O", "4i", 0, 0.2418, 0]], "relaxed_in": "r²SCAN+U (U = 3 eV on Cu)", "starting_structure": "a calculated one from the Alexandria database"}, "values": {"neel_temperature_K": null, "mean_field_temperature_K": null, "curie_weiss_temperature_K": -16, "model_keeps_the_order": null, "magnon_bandwidth_meV": null, "mean_spins_with_what_they_induce_μB": {"Cu": 1.0}, "chief_couplings": [{"pair": "Cu–Cu", "distance_Å": 3.02, "neighbours": 2, "spins": "parallel", "J_meV": 1.18}, {"pair": "Cu–Cu", "distance_Å": 5.09, "neighbours": 4, "spins": "opposed", "J_meV": 0.09}, {"pair": "Cu–Cu", "distance_Å": 5.92, "neighbours": 8, "spins": "opposed", "J_meV": -0.62}, {"pair": "Cu–Cu", "distance_Å": 6.04, "neighbours": 2, "spins": "parallel", "J_meV": -0.25}, {"pair": "Cu–Cu", "distance_Å": 6.06, "neighbours": 2, "spins": "parallel", "J_meV": -0.63}, {"pair": "Cu–Cu", "distance_Å": 6.77, "neighbours": 4, "spins": "parallel", "J_meV": -0.02}]}, "ground_state": {"method": "r²SCAN+U", "program": "dft", "energy_above_hull_meV_per_atom": 44, "magnetic_order": "antiferromagnetic"}, "notes_on_the_results": {"notes": ["They are fitted to E = −Σ J e·e over pairs of unit vectors, so a positive J favours parallel spins. There are 6 couplings, out to 6.8 Å, which take in those of longer bonds. The fit misses the energies by 0.02 meV per spin, where those energies span 7.2 meV per spin.", "All of one atom's couplings add up to: Cu +5.13 meV. In such a sum each counts as positive where it favours this order. In the model, parallel spins lie 4.6 meV per spin above this order, with the structure held.", "Cooled in UppASD, the model ends in a spiral or canted state, 0.03 meV per spin below this order. That gain is 1.0% of the cooled state's energy. In that state the Cu–Cu pairs at 5.92 Å that are opposed in this order have a mean cosine of −0.87, and the Cu–Cu pairs at 6.06 Å that are parallel in this order have a mean cosine of +0.50. The gain is under twice what the fit misses its own energies by, so it doesn't show which state is really lower.", "In a classical Monte Carlo (UppASD) the cooled state orders at 13 K, against 20 K in mean field. Since that state isn't the collinear order that was calculated, neither of its temperatures is given as a value."]}, "run_times": {"this_property": ["r²SCAN+U single point, 16 runs (spin-polarised): from 11 s (16 atoms, 60 k-points) to 27 s (32 atoms, 30 k-points) on 4 vCPUs (AMD EPYC), summing to 4.3 min.", "r²SCAN+U single point, 2 runs (32 atoms, 32 k-points, spin-polarised): 9 to 11 s each on 16 vCPUs (AMD EPYC).", "UppASD, classical Heisenberg Monte Carlo temperature scan with the model's ground state (2 spins and 22 couplings per cell, supercells of some thousands of spins): 20 s on 16 vCPUs (AMD EPYC).", "Together these used 28 vCPU-minutes."]}}